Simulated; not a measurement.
{"formula": "MgSc2O4", "space_group": "Fd-3m", "property": "refractive index and optical absorption", "method": {"name": "r²SCAN by independent particles, moved to HSE06's gap, without excitons, local fields, phonons or spin–orbit coupling", "program": "dft", "known_error": "In our tests on 54 crystals with direct gaps over 1.2 eV, it missed the refractive index measured below the gap by 3% on average, while Abbe numbers were about a quarter too high, and absorption near the edge was often only half the measured."}, "notes": ["The remaining notes are on the crystal's structure and ground state.", "The gap in r²SCAN is typically 20 to 30% too narrow, by our tests."], "values": {"refractive_index_at_long_wavelengths": 1.87, "electronic_permittivity": 3.5, "refractive_index_at_589_nm": 1.9, "abbe_number": 43, "onset_of_direct_absorption_at_1_per_μm_eV": 5.97, "onset_above_band_gap_eV": 0.24, "onset_of_direct_absorption_at_10_per_μm_eV": 6.27, "direct_absorption_at_589_nm_per_μm": 0, "efficiency_of_an_ideal_solar_cell_0.5_μm_thick_by_direct_absorption_percent": 0.0}, "structure": {"origin_choice": 2, "cell": {"a": 8.747}, "sites": [["Mg", "8a", 0.125, 0.125, 0.125], ["Sc", "16d", 0.5, 0.5, 0.5], ["O", "32e", 0.2589, 0.2589, 0.2589]], "relaxed_in": "r²SCAN", "starting_structure": "a calculated one from the Alexandria database"}, "ground_state": {"method": "r²SCAN", "program": "dft", "energy_above_hull_meV_per_atom": 45, "magnetic_order": "none"}, "notes_on_the_results": {"notes": ["Every transition is moved up by 1.27 eV, which makes the least direct gap 5.73 eV, as in HSE06. That is also its band gap.", "The transition across r²SCAN's least direct gap, at Γ, is weak: its Kane energy 2|p|²/m is 0.21 eV, as a mean over polarisations. Several states lie at each end, and the Kane energy is summed over those at one end. The first transition at that point whose mean Kane energy is 1 eV or more lies 0.50 eV higher.", "Up to 13 eV, the mean ε₂, smoothed, has peaks of 2.7 at 6.8 eV, 3.9 at 7.5 eV and 8.3 at 10.5 eV.", "The onsets share the error of HSE06's gap. In our tests on crystals other than halides to which it gave 4 to 6 eV, HSE06 missed 14 measured band gaps by 0.4 eV on average, nearly always too narrow, and 28 edges of absorption by as much, either way."]}, "run_times": {"this_property": ["HSE06 single point (14 atoms, 3×3×3 k-mesh): 5 s on 16 vCPUs (AMD EPYC).", "r²SCAN single point with independent-particle optics, 2 runs (14 atoms, 5×5×5 k-mesh): 5 s (1 k-point for the optics, 44 empty bands) and 47 s (59 empty bands) on 4 vCPUs (AMD EPYC).", "Together these used 4.8 vCPU-minutes."]}}